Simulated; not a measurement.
{"formula": "Ca2Rh5ZnP2", "space_group": "P4/mbm", "property": "relaxed structure and formation energy", "method": {"name": "r²SCAN", "program": "dft", "known_error": "On compounds other than oxides and halides in our tests, it missed measured formation enthalpies by 0.06 eV per atom and volumes by 1.6% on average. Its competing phases and elements may have used any of our builds. Put on one zero, their energies agreed within 0.13 meV per atom in nine of ten, but about one magnetic run in fifty ended in another state."}, "notes": ["A learned potential took the relaxation's first steps, and DFT finished it. No distortion of lower symmetry was looked for, except any that an order of spins or orbitals brings, so the crystal may be unstable against one.", "The hull is built from a list of measured and predicted phases of these elements, in the same method. Most of those were relaxed by a learned potential and then loosely by DFT, which in a few left the potential's cell as it was.", "In our tests the cohesive energies of 22 transition metals missed by 0.4 eV per atom on average, and a compound carries its elements' errors in proportion.", "The states at the Fermi level are averaged over about 0.1 eV.", "A label such as Rh1 counts that element's sites, in the structure's order.", "Our list of phases has no other structure of this formula, so none was compared."], "structure": {"cell": {"a": 9.695, "c": 3.315}, "sites": [["Ca", "4g", 0.1728, 0.6728, 0], ["Rh", "2c", 0, 0.5, 0.5], ["Rh", "8j", 0.0699, 0.2143, 0.5], ["Zn", "2a", 0, 0, 0], ["P", "4g", 0.3727, 0.8727, 0]], "relaxed_in": "r²SCAN", "before_relaxation": {"source": "a calculated one from the Alexandria database", "space_group": "P4/mbm", "cell": {"a": 9.784, "c": 3.333}, "sites": [["Ca", "4g", 0.173, 0.673, 0], ["Rh", "2c", 0, 0.5, 0.5], ["Rh", "8j", 0.0695, 0.2143, 0.5], ["Zn", "2a", 0, 0, 0], ["P", "4g", 0.3725, 0.8725, 0]]}}, "values": {"formation_energy_eV_per_atom": -0.825, "energy_above_hull_meV_per_atom": 3, "cohesive_energy_eV_per_atom": 4.79, "band_gap_eV": 0.0, "states_at_fermi_level_per_eV_per_atom": 0.26, "unenhanced_sommerfeld_coefficient_mJ_per_K2_per_mol_of_atoms": 0.61, "density_g_per_cm3": 7.7, "volume_Å3_per_atom": 15.58, "magnetic_order": "none", "dimensions_of_bonding": 3, "is_polar": false, "nearest_neighbours_Å": {"Rh–P": 2.33, "Ca–P": 2.74, "Rh–Zn": 2.74}, "neighbours": {"Ca": "3 P (1 at 2.74 and 2 at 2.94 Å) and 10 Rh (2 at 2.89, 4 at 3.02 and 4 at 3.08 Å)", "Rh1": "4 P at 2.41 Å, 4 Rh at 2.85 Å and 4 Ca at 2.89 Å", "Rh2": "2 P at 2.33 Å (91° apart), 2 Zn at 2.74 Å, 4 Rh (1 at 2.85, 1 at 2.96 and 2 at 3.09 Å) and 4 Ca (2 at 3.02 and 2 at 3.08 Å)", "Zn": "8 Rh at 2.74 Å [cube]", "P": "6 Rh (4 at 2.33 and 2 at 2.41 Å) and 3 Ca (1 at 2.74 and 2 at 2.94 Å)"}, "shortest_distances_of_other_pairs_Å": {"Ca–Ca": 3.31, "Zn–Zn": 3.31, "Ca–Zn": 3.59}, "lowest_mixture_of_other_formulas": [{"formula": "Ca5Rh19P12", "space_group": "P-62m", "share_of_atoms": 0.343, "formation_energy_eV_per_atom": -1.03, "structure_is_from": "the Materials Project"}, {"formula": "CaRhP", "space_group": "P2_13", "share_of_atoms": 0.257, "formation_energy_eV_per_atom": -1.158, "structure_is_from": "OQMD"}, {"formula": "RhZn", "space_group": "Pm-3m", "share_of_atoms": 0.2, "formation_energy_eV_per_atom": -0.436, "structure_is_from": "the Materials Project"}, {"formula": "CaRh2", "space_group": "P6_3/mmc", "share_of_atoms": 0.2, "formation_energy_eV_per_atom": -0.448, "structure_is_by_analogy": true}], "energy_above_that_mixture_meV_per_atom": 3}, "notes_on_the_results": {"notes": ["Through its 3 P, Ca shares edges with 1 Ca and 2 Rh, and corners with 4 Ca (Ca–P–Ca 126°) and 14 Rh. Through its 4 P, Rh1 shares edges with 4 Ca and 6 Rh, and corners with 4 Ca and 8 Rh (Rh–P–Rh 135°). Through its 2 P, Rh2 shares edges with 2 Rh, and corners with 6 Ca and 6 Rh (Rh–P–Rh 91 to 145°). That count leaves out Zn.", "The formation energy is relative to fcc Ca, fcc Rh, hcp Zn and black P (measured enthalpies usually start from red P or else from white P, which lies higher).", "No lower state came from starting with parallel spins.", "Its electrons could fill whole bands, but these overlap the next by at least 1.54 eV."]}, "run_times": {"relaxation_and_ground_state": ["The learned potential PET-MAD, first guess at the structure, which DFT may not use (20 atoms): 12 s on 4 vCPUs (AMD EPYC).", "r²SCAN single point, 4 runs (20 atoms): from 15 s (108 k-points, light settings) to 32 s (108 k-points, spin-polarised, light settings) on 4 vCPUs (AMD EPYC), summing to 93 s.", "r²SCAN single point (20 atoms, 288 k-points): 12 s on 16 vCPUs (AMD EPYC).", "r²SCAN relaxation (20 atoms, 126 k-points, 5 steps): 12 s on 16 vCPUs (AMD EPYC).", "r²SCAN single point with band energies (20 atoms, 144 k-points, bands at 84 k-points): 21 s on 16 vCPUs (AMD EPYC).", "Together these used 19 vCPU-minutes."]}}